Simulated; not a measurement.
{"material": "amorphous Si₇₃Mg₂₇ oxynitride with 69% N", "nominal_atomic_percent": {"Mg": 11.81, "N": 38.82, "O": 17.44, "Si": 31.93}, "how_its_cells_were_made": "The learned potential PET-MAD-S 1.6 cooled 6 melts of about 101 atoms (starting temperature 3800 to 4300 K) at 84 to 95 K/ps, with its pressure corrected to DFT's, to 45% of their starting temperature, and then to 300 K in a few ps. VASP, in r²SCAN+rVV10 without spin, then relaxed each glass's atoms and volume at 0 K. Springs kept the hot anions from pairing. So fast a quench leaves more disorder than a real glass has, and the composition may really crystallise or unmix.", "cell": "Number 4 of 6. One cell's values scatter about the glass's.", "atoms_in_the_cell": {"Mg": 12, "N": 40, "O": 18, "Si": 33}, "structure": {"method": "A learned potential's quench, last relaxed in r²SCAN+rVV10 by our DFT code.", "cubic_cell_side_angstrom": 10.628, "positions_angstrom": {"Mg": [[2.92, 9.2, 8.79], [4.92, 3.59, 3.56], [5.33, 5.97, 7.55], [7.03, 8.32, 5.43], [10.29, 3.19, 6.41], [6.43, 7.03, 1.63], [8.49, 0.63, 1.42], [2.47, 4.29, 6.05], [8.01, 4.43, 0.75], [9.2, 0.5, 8.51], [2.08, 0.98, 10.27], [5.1, 1.06, 2.28]], "N": [[3.96, 8.69, 4.59], [3.61, 4.42, 10.61], [1.86, 6.06, 1.33], [5.39, 0.14, 4.1], [9.18, 3.9, 2.46], [10.47, 6.1, 3.69], [4.98, 1.77, 7.44], [5.57, 2.63, 9.86], [4.13, 0.14, 9.75], [0.19, 0.0, 4.53], [3.89, 2.97, 5.23], [1.71, 5.71, 9.2], [5.11, 5.51, 4.56], [4.29, 9.8, 1.76], [8.18, 0.3, 3.54], [6.95, 6.46, 9.02], [6.7, 2.57, 3.64], [9.02, 4.58, 9.54], [9.07, 9.24, 1.72], [6.67, 8.48, 3.24], [6.46, 0.53, 0.77], [10.39, 2.32, 8.34], [1.54, 2.34, 6.32], [8.9, 8.53, 4.69], [2.66, 2.54, 9.0], [9.28, 2.52, 4.86], [9.75, 9.44, 9.57], [10.51, 1.44, 2.51], [2.32, 6.46, 4.04], [7.18, 0.56, 8.62], [9.71, 6.9, 8.1], [8.46, 2.11, 10.52], [1.0, 8.18, 5.36], [3.86, 4.51, 7.61], [7.95, 5.01, 4.41], [0.82, 5.49, 6.43], [1.43, 3.95, 2.51], [5.98, 8.49, 0.1], [2.34, 8.45, 0.01], [1.79, 9.17, 2.89]], "O": [[5.6, 9.82, 6.61], [4.43, 2.72, 1.74], [3.21, 0.26, 5.96], [7.17, 1.05, 5.96], [6.14, 4.71, 1.03], [10.53, 7.24, 0.21], [1.56, 0.25, 8.46], [1.2, 8.0, 8.07], [9.9, 9.58, 6.97], [3.8, 4.9, 2.56], [1.85, 0.26, 1.34], [8.24, 6.28, 1.86], [0.25, 3.05, 0.33], [4.52, 7.34, 2.51], [6.74, 6.66, 6.29], [2.39, 1.26, 3.72], [4.61, 7.68, 8.38], [6.22, 4.13, 6.44]], "Si": [[2.3, 8.32, 4.24], [4.79, 3.29, 6.67], [8.25, 9.17, 3.24], [5.07, 3.62, 0.52], [10.26, 9.25, 5.34], [6.27, 0.66, 7.24], [6.93, 1.49, 10.04], [5.04, 8.93, 3.13], [5.27, 10.03, 0.29], [10.25, 8.57, 8.23], [2.92, 4.34, 9.05], [2.71, 4.56, 1.4], [2.72, 1.69, 5.27], [9.66, 1.13, 4.02], [8.93, 5.56, 3.11], [6.56, 5.37, 5.33], [8.18, 3.36, 3.9], [1.55, 6.95, 10.59], [1.39, 1.79, 7.94], [5.89, 7.68, 9.34], [4.5, 10.1, 5.38], [9.69, 3.03, 9.75], [4.33, 1.71, 9.04], [2.63, 9.38, 1.4], [0.76, 6.34, 7.92], [6.84, 1.04, 4.35], [9.75, 8.65, 0.39], [1.21, 5.67, 2.8], [8.51, 5.97, 8.87], [1.22, 0.29, 3.03], [0.75, 6.53, 5.09], [0.03, 3.06, 1.98], [4.05, 6.17, 3.54]]}}, "density": {"method": "The volume that VASP's r²SCAN+rVV10 gave after the learned potential's quench.", "known_error": "It was 4% from the measured density (root mean square) in 45 oxide glasses and dense films.", "g_per_cm3": 2.86}, "thermal_conductivity": {"method": "Calculated by the harmonic theory of Allen and Feldman, in r²SCAN+rVV10 without spin, by our plane-wave PAW DFT code. That relaxed the cell's atoms again at its volume, to 0.003 eV/Å, and found its force constants by perturbation theory, at 500 eV and Γ. They were interpolated to 4×4×4 wavevectors, with the long-ranged forces of the Born charges. A mode's diffusivity sums its couplings to the others by the heat flux, and we gave that sum's delta function a Gaussian's standard deviation of 1.6 meV, which is four spacings of the lower half of the modes. The modes have Bose–Einstein statistics, and the structure is frozen at every temperature. Anharmonicity, the long free paths of sound waves, any electrons' heat and a film's interfaces are left out.", "known_error": "It usually reads low, and it failed its check on films. For about 55 bulk oxide glasses at room temperature, it gave a median 0.8 of the measured value, and 0.65 to 1.1 for eight in ten. About a quarter of those were measured as diffusivities, which we multiplied by our own heat capacities. For 19 oxide and nitride films the median was 0.8 too, but that range was 0.5 to 1.6, and it predicted the changes between one laboratory's films no better than assuming none. In–Zn and In–Ga–Zn oxides read 0.45 to 0.75, and no oxide of Hf or Zr could be checked. Other temperatures are nearly unchecked, and the cold values can be much lower still, as Si₃N₄'s was at 100 K.", "at_300_k_w_per_m_k": 1.15, "along_x_y_and_z_at_300_k_w_per_m_k": [1.15, 1.07, 1.23], "by_temperature_w_per_m_k": {"100 K": 0.448, "150 K": 0.703, "200 K": 0.897, "250 K": 1.04, "300 K": 1.15, "400 K": 1.3, "500 K": 1.38, "600 K": 1.44}}, "dielectric_response": {"method": "Perturbation theory in r²SCAN+rVV10 by our DFT code, on a shifted 2×2×2 mesh, with the ions' part from the harmonic modes at Γ. One soft mode can dominate that part in a cell.", "known_error": "These weren't themselves checked against measurements. In 356 oxide cells both constants were a median 2% above those of a method in VASP, whose static constant erred by about 25% against measured oxides. That one was 1.6 to 1.8 times too high for five of nine films with much La or Zr, and only 0.4 to 0.6 of the four highest measured constants, those of Nb₂O₅, SrTa₂O₆, LaLuO₃ and a bismuth borate.", "electronic_dielectric_constant": 3.52, "static_dielectric_constant": 9.39, "mean_born_charges_e": {"Mg": 2.06, "N": -2.32, "O": -1.95, "Si": 3.12}}, "run_times": ["r²SCAN+rVV10 relaxation, perturbation theory with a field and Allen–Feldman sums in our DFT code (103 atoms): 400 s on 16 vCPUs (AMD EPYC)."]}